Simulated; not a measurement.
{"material": "amorphous Zr₅₆B₂₅Ir₁₄Si₅", "nominal_atomic_percent": {"B": 25.0, "Ir": 14.0, "Si": 5.0, "Zr": 56.0}, "how_its_cells_were_made": "The learned potential PET-MAD-S 1.6 cooled 6 melts of about 100 atoms (starting temperature 4100 to 4400 K) at 110 to 120 K/ps, with its pressure corrected to DFT's, to 45% of their starting temperature, and then to 300 K in a few ps. VASP, in r²SCAN at one k-point, without spin, then relaxed each glass's atoms and volume at 0 K. So fast a quench leaves more disorder than a real glass has, and the composition may really crystallise or unmix.", "cell": "Number 5 of 6. One cell's values scatter about the glass's.", "atoms_in_the_cell": {"B": 24, "Ir": 14, "Si": 5, "Zr": 55}, "structure": {"method": "A learned potential's quench, relaxed in r²SCAN by VASP.", "cubic_cell_side_angstrom": 11.924, "positions_angstrom": {"B": [[10.5, 10.34, 8.65], [2.56, 11.07, 10.91], [6.37, 4.12, 1.32], [6.63, 8.65, 1.54], [10.66, 9.05, 5.19], [2.97, 8.76, 1.26], [4.59, 6.85, 4.67], [3.7, 3.82, 7.03], [7.24, 0.71, 3.99], [5.54, 0.94, 8.91], [6.54, 9.07, 10.41], [6.87, 0.78, 7.83], [9.44, 9.93, 2.18], [11.51, 11.69, 8.91], [7.23, 9.37, 0.06], [9.08, 6.53, 7.75], [7.18, 4.21, 11.76], [2.34, 3.42, 10.58], [6.3, 6.7, 4.05], [5.36, 1.6, 10.5], [8.88, 10.53, 0.44], [6.8, 7.15, 2.38], [8.54, 0.48, 0.69], [0.24, 5.44, 6.48]], "Ir": [[0.22, 3.31, 5.67], [5.08, 4.87, 5.51], [3.08, 10.29, 2.98], [3.9, 2.6, 9.12], [3.5, 11.91, 5.73], [3.76, 6.92, 0.58], [8.72, 1.61, 2.7], [7.28, 7.41, 8.81], [1.71, 1.64, 2.03], [2.71, 8.87, 10.81], [0.85, 9.81, 4.3], [10.93, 9.58, 0.42], [9.32, 3.93, 4.64], [11.42, 1.78, 8.17]], "Si": [[4.16, 2.84, 1.98], [11.0, 1.23, 5.84], [9.89, 2.78, 9.72], [2.08, 8.54, 8.27], [10.65, 7.1, 11.02]], "Zr": [[4.62, 0.47, 3.28], [7.58, 5.2, 6.19], [0.66, 7.78, 5.97], [9.71, 11.17, 4.48], [10.69, 0.07, 1.76], [5.37, 5.15, 8.47], [8.85, 7.87, 1.07], [6.98, 11.6, 10.77], [4.69, 5.46, 2.6], [7.24, 10.92, 2.2], [0.37, 9.79, 10.05], [11.32, 2.84, 3.04], [3.53, 11.34, 8.77], [9.24, 8.93, 7.04], [3.47, 9.3, 6.0], [11.86, 4.45, 10.65], [1.54, 4.12, 8.17], [3.05, 3.2, 4.48], [1.98, 4.23, 1.08], [1.15, 1.16, 10.23], [0.24, 10.71, 6.83], [10.92, 5.5, 1.47], [5.15, 1.9, 6.6], [1.42, 10.67, 1.03], [3.08, 6.28, 6.61], [11.53, 6.83, 8.49], [10.09, 0.21, 10.75], [4.65, 8.15, 9.15], [1.23, 0.48, 4.23], [6.26, 6.8, 11.79], [2.42, 7.54, 3.32], [10.19, 4.23, 7.49], [8.12, 5.16, 2.52], [6.16, 7.76, 6.3], [1.02, 7.39, 0.41], [5.13, 8.72, 3.29], [11.23, 8.38, 2.93], [0.84, 5.31, 4.04], [8.24, 8.46, 3.96], [6.45, 1.79, 0.77], [8.96, 9.12, 10.14], [3.53, 1.06, 0.03], [9.27, 2.99, 0.4], [6.35, 3.08, 3.68], [6.52, 10.98, 5.45], [10.2, 6.39, 5.32], [6.42, 10.34, 8.25], [2.05, 1.66, 7.07], [9.16, 0.08, 7.86], [2.74, 5.93, 10.21], [8.24, 1.92, 5.88], [4.72, 3.94, 11.38], [4.76, 9.96, 0.21], [7.19, 2.65, 9.41], [8.66, 5.43, 10.05]]}}, "density": {"method": "The volume that VASP's r²SCAN gave after the learned potential's quench.", "known_error": "Against 31 measured amorphous metals it was 3% high on average, and its root-mean-square error in a change was 9%.", "g_per_cm3": 7.94}, "resistivity": {"method": "Calculated by the Kubo–Greenwood formula, in r²SCAN without spin, by our plane-wave PAW DFT code, at 500 eV on a shifted 3×3×3 mesh. The formula's delta function is broadened to a half-width of 0.1 eV at 1/e of its height. The conductivity is averaged over the axes. The structure is VASP's relaxed one, with no thermal motion, so the temperature enters only by the Fermi function. Spin–orbit coupling, localisation beyond the cell, and a real sample's impurities, voids and surfaces are left out.", "known_error": "It narrowly missed our bar on 93 measured amorphous metals with under 40% of Mn, Fe and Co. It was about 10% low on average, and the root-mean-square error of the logarithm was 26% (32% among films), against 53% for one constant. By a split made afterwards, the 71 that are based on transition metals give 21% against 28%, with 83% of clearly different pairs in the right order, where our bar is 85%. All ten that measure over 300 µΩ cm came out at 0.4 to 0.7 of that. Only one of the 93 held nitrogen, and none was a boride or phosphide of an early transition metal.", "at_300_k_microohm_cm": 216.0, "at_other_broadenings_microohm_cm": {"0.05 eV": 218.0, "0.2 eV": 208.0, "0.4 eV": 197.0}, "notes_on_the_results": {"cautions": ["The ten checked alloys that were calculated at over 200 µΩ cm came out at 0.5 to 1.4 of their measured values, and mostly too low."]}}, "density_of_states": {"method": "Our sums over the same levels, in r²SCAN without spin, by our plane-wave PAW DFT code, each broadened by exp(−x²/s²) with s = 0.15 eV, and counting both spins.", "known_error": "It wasn't checked against measurements. A measured Sommerfeld coefficient is larger than the bare one, by the electrons' coupling to vibrations and spins.", "at_the_fermi_level_per_ev_and_atom": 0.62}, "run_times": ["r²SCAN ground state and Kubo–Greenwood sums in our DFT code (98 atoms): 184 s on 16 vCPUs (AMD EPYC)."]}